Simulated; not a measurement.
{"formula": "Sc2FeRu4RhB2", "space_group": "P4/mbm", "property": "orbital make-up of the electronic states", "method": {"name": "r²SCAN, with Löwdin's projections of the states", "program": "our DFT code", "known_error": "In our tests on 61 crystals, our DFT code and VASP agreed within 0.05 eV on a centre and 1 point on a share nine times in ten, but another choice of orbitals often changes a share by 10 to 60% of itself, and typically moves a centre by 0.1 eV, or by 0.3 for an early metal's d and 0.7 for a metal's p."}, "notes": ["Our DFT code projects the states on free atoms' orbitals, made orthogonal by Löwdin's method, and our own script averages over energy, so counts and shares are approximate.", "A shell's centre is the mean energy of the middle 80% of its filled states, over all its element's atoms, and its marks are the means around their 10% and 90% points. Its count includes its share of the bonds, so a formally empty shell has one too.", "Energies are from the Fermi level, and states are counted down to −12 eV, or −17 for Sc 3d and B 2p. A shell may have gaps between its marks, so its centre is a mean and needn't be a level. Weight in a distant band can pull a mark far out, and the centre too.", "Densities of states are of both spins, and are converged to about 5%, except beside narrow peaks and in dips. Those at the Fermi level are averaged over about 0.1 eV, so beside a steep edge they take in its tail.", "The rest of the states lies in shells that aren't named, such as most elements' outer s, or in no orbital, as between the atoms. Most metals' empty p shells aren't projected on, so their neighbours' counts and shares take in part of that weight.", "The d shell of Sc is wide enough to take in part of the neighbours' states, so its weight in the filled states and at the Fermi level can be too high.", "The remaining notes are on the crystal's structure and ground state.", "r²SCAN puts the magnetic metals Cr, Fe and Co too low in energy beside many of their compounds, so one that has been made can seem unstable, most of all where that element is among its competing phases.", "r²SCAN can give a metal moments that are too large, or that the real one lacks, and can choose the wrong order."], "structure": {"cell": {"a": 9.27, "c": 3.012}, "sites": [["Sc", "4g", 0.1762, 0.6762, 0], ["Fe", "2a", 0, 0, 0], ["Ru", "8j", 0.0702, 0.2142, 0.5], ["Rh", "2c", 0, 0.5, 0.5], ["B", "4g", 0.3724, 0.8724, 0]], "relaxed_in": "r²SCAN", "starting_structure": "a calculated one from the Materials Project"}, "values": {"filled_shells": {"Sc 3d": {"electrons_per_atom": 1.8, "centre_eV": -2.32, "lower_mark_eV": -5.2, "upper_mark_eV": -0.5}, "Fe 3d": {"electrons_per_atom": 6.4, "centre_eV": -3.21, "lower_mark_eV": -4.8, "upper_mark_eV": -1.1}, "Ru 4d": {"electrons_per_atom": 7.3, "centre_eV": -2.43, "lower_mark_eV": -4.9, "upper_mark_eV": -0.6}, "Rh 4d": {"electrons_per_atom": 8.2, "centre_eV": -3.36, "lower_mark_eV": -5.8, "upper_mark_eV": -1.2}, "B 2p": {"electrons_per_atom": 2.4, "centre_eV": -4.06, "lower_mark_eV": -5.9, "upper_mark_eV": -1.2}}, "states_at_the_fermi_level_per_eV_per_atom": 0.67, "mean_states_per_eV_per_atom_in_ranges_from_the_fermi_level": {"−1.5 to 0 eV": 0.98, "−0.3 to 0 eV": 0.74, "0 to 0.3 eV": 0.52, "0 to 1.5 eV": 0.46}, "shares_at_the_fermi_level_percent": {"Ru 4d": 59, "Sc 3d": 10, "Rh 4d": 7, "Fe 3d": 6, "B 2p": 6, "the rest": 11}, "states_at_the_fermi_level_per_eV_per_atom_of_its_element": {"Sc 3d": 0.35, "Fe 3d": 0.43, "Ru 4d": 0.98, "Rh 4d": 0.45, "B 2p": 0.22}}, "ground_state": {"method": "r²SCAN", "program": "our DFT code", "energy_above_hull_meV_per_atom": 23, "magnetic_order": "antiferromagnetic"}, "notes_on_the_results": {"notes": ["Within 1.5 eV of the Fermi level the density of states, per eV and atom and averaged over about 0.1 eV, is highest (1.21) at −1.35 eV. Within 1.5 eV of the Fermi level it is lowest (0.32) at +0.75 eV."]}, "run_times": {"this_property": ["Our DFT code, r²SCAN single point with density of states (20 atoms, 192 k-points, 1,078-point k-mesh for the density of states, spin-polarised): 3.5 min on 16 vCPUs (Intel Xeon)."]}}